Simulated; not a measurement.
{"material": "amorphous Ti₈₅Bi₈Si₇ oxide", "family": "optical oxide films and glasses", "design": {"base": "Ti", "second": "Bi", "second_percent": 8, "third": "Si", "third_percent": 7, "fourth": null, "fourth_percent": 0}, "nominal_atomic_percent": {"Bi": 2.7, "O": 66.22, "Si": 2.36, "Ti": 28.72}, "method": "One cell of this glass, which learned potentials quenched from the melt and DFT then relaxed. One cell's values scatter about the glass's. Springs kept the hot anions from pairing. So fast a quench leaves more disorder than a real glass has, and the composition may really crystallise or unmix. VASP then calculated the cells in r²SCAN+rVV10 at one k-point, without spin. A cell counts as relaxed if no force is over 0.15 eV/Å. A learned potential proposes how the ions follow a strain or a field, and directions in which it slides are pinned. That can leave one cell's modulus a fifth too high. The moduli are Voigt's averages, an upper bound. Neighbours are counted within 1.32 times the cation's usual distance to its three nearest anions, and their means are over the cations. The mean bond length averages each kind of bond's median. The formation energy is from the elements' crystals and molecules, whose runs had their own cutoff and k-meshes, with no correction. The electrons' responses are plain r²SCAN's. The spectrum is of independent electrons on a finer mesh, with the empty bands raised by HSE06's shift. Tauc's line is fitted where α is 30,000 to 200,000 per cm, and no gap is given where it ends well below the cells' lowest transitions. The index is at 633 nm, from ε∞ in a finite field, with that spectrum's dispersion.", "check_against_measurements": {"summary": "Against measurements on dense films and bulk glasses of oxides and oxynitrides, this method's mean error, and its root-mean-square error in a change, were: density 1% low and 5% (45 cases); Young's modulus 18% low and 21% (29 cases); index 1% high and 3% (34 cases); dielectric constant κ 3% low and 37% (76 cases); Tauc gap 13% low and 23% (31 cases, and 1 with no value). Over amorphous materials of all sorts, they were 1% high and 2% for 50 bond lengths, and 1% high and 13% for 53 coordination numbers. No formation energy or thermal conductivity was compared.", "properties": {"density": {"bar": "met", "least_change_taken_as_resolved": "12%"}, "Young's modulus": {"bar": "missed, with an error in a change of 21% (23% among films), against a bar of 11% and 64% for predicting no change", "least_change_taken_as_resolved": "26%"}, "refractive index": {"bar": "missed, with an error in a change of 4.1% among films, against a bar of 3.5% and 19% for predicting no change", "least_change_taken_as_resolved": "7%"}, "dielectric constant κ": {"bar": "missed, with an error in a change of 37% (45% among films), against a bar of 15% and 90% for predicting no change", "least_change_taken_as_resolved": "57%"}, "Tauc gap": {"bar": "missed, with an error in a change of 23%, against a bar of 9% and 39% for predicting no change", "least_change_taken_as_resolved": "26%"}, "mean bond length": {"bar": "missed, with an error in a change of 2.7% among films, against a bar of 2% and 22% for predicting no change", "least_change_taken_as_resolved": "4%"}, "mean coordination number": {"bar": "missed, with an error in a change of 13% (15% among films), against a bar of 10% and 69% for predicting no change", "least_change_taken_as_resolved": "17%"}}}, "atoms_in_the_cell": {"Bi": 4, "O": 66, "Si": 2, "Ti": 28}, "density_g_per_cm3": 4.499, "mean_coordination": 5.441, "mean_bond_length_angstrom": 1.972, "formation_energy_ev_per_atom": -3.066, "failures": ["It gave no elastic constants. They came out unstable, which this method's noise can cause."], "structure_from_the_learned_potential": {"cubic_cell_side_angstrom": 10.693, "positions_angstrom": {"Bi": [[2.462, 6.963, 3.313], [7.85, 7.977, 2.636], [0.43, 9.76, 1.646], [8.972, 1.33, 8.159]], "O": [[4.225, 7.439, 7.587], [5.049, 9.725, 8.769], [2.381, 9.718, 8.464], [6.674, 5.359, 3.649], [7.013, 3.654, 5.606], [10.221, 3.351, 8.479], [1.001, 3.035, 4.94], [3.241, 5.206, 8.432], [1.89, 3.152, 8.569], [3.948, 8.736, 3.016], [8.279, 10.26, 6.881], [0.703, 9.052, 6.485], [9.687, 8.952, 2.992], [7.446, 10.591, 9.471], [0.925, 5.316, 2.321], [0.517, 1.137, 7.44], [8.299, 8.552, 0.667], [9.47, 2.621, 5.985], [0.454, 3.048, 1.121], [9.263, 7.658, 5.362], [1.073, 4.981, 10.34], [1.574, 1.086, 9.945], [8.965, 6.12, 2.067], [10.017, 10.615, 5.011], [10.368, 1.148, 2.649], [4.175, 6.3, 4.635], [4.988, 1.006, 0.089], [8.852, 5.097, 6.923], [1.969, 7.353, 9.02], [3.154, 0.354, 2.196], [8.515, 3.772, 0.595], [5.849, 6.014, 6.491], [4.025, 1.614, 8.487], [4.969, 3.739, 7.581], [4.368, 3.444, 5.028], [9.797, 1.572, 10.31], [7.839, 7.795, 8.458], [0.908, 6.931, 4.84], [9.349, 4.906, 4.597], [3.428, 5.519, 1.434], [3.332, 8.946, 5.423], [2.707, 2.149, 6.518], [5.967, 0.997, 6.987], [6.87, 2.398, 9.294], [3.076, 3.026, 0.198], [5.045, 4.43, 9.991], [1.673, 0.787, 4.354], [0.651, 7.646, 1.053], [5.978, 9.905, 1.982], [8.461, 2.982, 2.984], [4.105, 0.895, 4.788], [9.463, 6.196, 10.061], [5.443, 2.122, 2.429], [8.011, 0.889, 1.381], [10.543, 6.846, 7.763], [6.105, 8.754, 5.55], [2.817, 3.035, 2.752], [3.828, 8.919, 0.352], [1.007, 4.926, 6.808], [10.14, 9.427, 9.202], [7.094, 5.254, 8.902], [1.424, 9.124, 3.478], [7.243, 0.433, 4.26], [4.939, 6.905, 9.773], [5.601, 7.412, 1.578], [6.426, 4.803, 1.202]], "Si": [[4.794, 8.849, 1.646], [8.576, 3.991, 5.728]], "Ti": [[9.304, 2.158, 1.395], [1.419, 5.668, 8.601], [5.625, 4.861, 5.04], [8.691, 6.228, 8.475], [8.384, 9.058, 9.663], [0.765, 3.098, 6.912], [10.548, 1.464, 4.42], [3.103, 10.195, 4.069], [0.735, 8.601, 8.166], [10.576, 8.843, 4.82], [3.699, 3.418, 9.113], [3.932, 1.747, 1.467], [6.997, 3.942, 10.179], [10.243, 6.155, 5.751], [5.11, 5.773, 8.222], [6.692, 0.815, 2.59], [2.014, 4.132, 1.496], [2.729, 2.355, 4.543], [6.867, 10.396, 5.914], [4.999, 5.895, 0.685], [2.142, 0.862, 8.295], [7.9, 4.613, 2.46], [10.544, 6.121, 0.906], [0.567, 2.727, 9.985], [3.833, 8.535, 9.204], [4.646, 7.725, 5.808], [5.761, 0.716, 9.223], [4.648, 2.254, 6.575]]}}, "structure_relaxed_by_dft": {"cubic_cell_side_angstrom": 10.667, "positions_angstrom": {"Bi": [[2.43, 6.948, 3.292], [7.816, 7.975, 2.675], [0.495, 9.782, 1.629], [8.949, 1.328, 8.135]], "O": [[4.222, 7.392, 7.574], [5.027, 9.68, 8.75], [2.377, 9.672, 8.428], [6.671, 5.362, 3.642], [6.989, 3.623, 5.578], [10.192, 3.338, 8.482], [0.989, 3.093, 4.89], [3.248, 5.187, 8.464], [1.9, 3.126, 8.553], [3.932, 8.712, 3.038], [8.27, 10.198, 6.827], [0.649, 9.082, 6.47], [9.679, 8.964, 2.981], [7.429, 10.552, 9.431], [0.91, 5.276, 2.325], [0.518, 1.143, 7.444], [8.262, 8.554, 0.683], [9.478, 2.635, 5.956], [0.456, 3.024, 1.107], [9.2, 7.663, 5.31], [1.085, 4.963, 10.326], [1.586, 1.042, 9.95], [8.944, 6.134, 2.072], [9.994, 10.663, 4.976], [10.356, 1.08, 2.576], [4.16, 6.295, 4.634], [4.95, 0.984, 0.08], [8.832, 5.082, 6.901], [1.95, 7.328, 8.992], [3.113, 0.333, 2.198], [8.539, 3.788, 0.624], [5.874, 5.997, 6.47], [4.015, 1.589, 8.421], [4.948, 3.733, 7.533], [4.351, 3.441, 4.995], [9.775, 1.526, 10.28], [7.776, 7.77, 8.45], [0.887, 6.958, 4.857], [9.286, 4.928, 4.565], [3.422, 5.495, 1.423], [3.312, 8.932, 5.442], [2.669, 2.209, 6.486], [5.977, 0.994, 6.988], [6.851, 2.381, 9.299], [3.062, 3.004, 0.18], [5.06, 4.383, 9.981], [1.664, 0.841, 4.332], [0.68, 7.605, 1.074], [5.957, 9.856, 1.978], [8.597, 2.987, 3.023], [4.106, 0.896, 4.848], [9.444, 6.201, 10.034], [5.385, 2.119, 2.438], [7.907, 0.973, 1.356], [10.489, 6.844, 7.713], [6.098, 8.727, 5.499], [2.794, 3.013, 2.718], [3.803, 8.859, 0.362], [1.016, 4.901, 6.824], [10.125, 9.396, 9.202], [7.078, 5.229, 8.881], [1.427, 9.131, 3.504], [7.242, 0.447, 4.239], [4.95, 6.863, 9.763], [5.602, 7.369, 1.603], [6.44, 4.756, 1.226]], "Si": [[4.771, 8.794, 1.658], [8.548, 3.984, 5.703]], "Ti": [[9.283, 2.153, 1.373], [1.433, 5.63, 8.586], [5.607, 4.864, 5.023], [8.672, 6.228, 8.448], [8.36, 9.021, 9.653], [0.784, 3.085, 6.863], [10.466, 1.525, 4.341], [3.083, 10.187, 4.089], [0.719, 8.583, 8.14], [10.53, 8.863, 4.791], [3.71, 3.398, 9.074], [3.9, 1.722, 1.445], [7.007, 3.921, 10.173], [10.176, 6.183, 5.732], [5.143, 5.731, 8.204], [6.626, 0.801, 2.58], [2.015, 4.121, 1.469], [2.698, 2.394, 4.521], [6.852, 10.37, 5.886], [5.015, 5.849, 0.698], [2.137, 0.842, 8.293], [7.946, 4.611, 2.501], [10.523, 6.101, 0.911], [0.576, 2.697, 9.955], [3.815, 8.472, 9.181], [4.635, 7.716, 5.8], [5.744, 0.684, 9.183], [4.628, 2.213, 6.52]]}}, "run_times": ["melt and quench on the learned potential PET-MAD-S 1.6 (with VASP's single points, to correct its pressure), 6 runs (98 to 103 atoms): 4,069 to 7,857 s each on 4 vCPUs (AMD EPYC, Intel Xeon).", "r²SCAN+rVV10 relaxation in VASP, 6 runs (98 to 103 atoms): 692 to 10,672 s each on 16 vCPUs (AMD EPYC, Intel Xeon).", "r²SCAN response to a field in VASP, 4 runs (98 to 103 atoms): 979 to 1,977 s each on 16 vCPUs (AMD EPYC, Intel Xeon).", "r²SCAN+rVV10 force constants in VASP, 4 runs (98 to 103 atoms): 722 to 2,069 s each on 16 vCPUs (AMD EPYC, Intel Xeon).", "r²SCAN+rVV10 elastic constants in VASP, with no result, 2 runs: 2,511 to 2,855 s each on 16 vCPUs (AMD EPYC, Intel Xeon).", "HSE06 levels in VASP, 4 runs (98 to 103 atoms): 300 to 386 s each on 16 vCPUs (AMD EPYC, Intel Xeon).", "r²SCAN optical spectrum in VASP, 4 runs (98 to 103 atoms): 682 to 1,045 s each on 16 vCPUs (AMD EPYC, Intel Xeon).", "r²SCAN response to a field in VASP (again, by damped steps, as the Born charges had missed their sum rule) (103 atoms): 4,077 s on 16 vCPUs (AMD EPYC).", "r²SCAN+rVV10 elastic constants in VASP, 4 runs (98 to 103 atoms): 2,301 to 5,326 s each on 16 vCPUs (AMD EPYC)."]}